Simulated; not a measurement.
{"formula": "LiAgMnI4", "space_group": "I-4", "property": "lattice thermal conductivity", "of": {"temperature_K": 300}, "method": {"name": "the phonons' Boltzmann equation with three-phonon, four-phonon and isotope scattering but none by spins, and wave-like tunnelling between branches, on forces from r²SCAN+U+rVV10", "program": "The DFT code, phono3py 4.13 and FourPhonon 1.3, with our own scripts for the force constants", "known_error": "In our tests near 300 K, some in PBEsol, crystals that were too anharmonic for this method or had imaginary modes came out at 0.3 to 4 times the measured value."}, "notes": ["The crystal is taken as perfectly ordered, and any mixing of its elements on one kind of site, as in a solid solution, would usually lower the conductivity, and greatly if their masses differ widely.", "The forces are those of the ferromagnetic state that was calculated, at 0 K. Heat that the spins carry is left out, and so is their scattering of phonons. That scattering would lower the lattice's part, above all where the spins are disordered. In our test at 300 K, MnF₂, MnO and MnTe, and NiO and Fe₂O₃ with a U, came out at 0.7 to 1.4 times their measured conductivities, but Cr₂O₃ at 3.4 times.", "Wavevectors q are in the reciprocal axes of the conventional cell.", "The values leave out spin–orbit coupling.", "The remaining notes are on the crystal's structure and ground state.", "In our tests on five chlorides and bromides, the gap in r²SCAN with a U was up to 1.5 eV too narrow.", "With spin–orbit coupling a gap in r²SCAN+U+rVV10 is usually too narrow, so it needn't be nearer the real one than the gap without.", "r²SCAN+U+rVV10 can choose the wrong magnetic order, or give one to a crystal that really has none."], "caution": "Some of these results are doubtful; see the notes after them.", "structure": {"cell": {"a": 6.331, "c": 12.41}, "sites": [["Li", "2a", 0, 0, 0], ["Ag", "2b", 0, 0, 0.5], ["Mn", "2c", 0, 0.5, 0.25], ["I", "8g", 0.2513, 0.2359, 0.1329]], "relaxed_in": "r²SCAN+U+rVV10 (U = 1.7 eV on Mn)", "starting_structure": "a calculated one from the Alexandria database"}, "values": {"conductivity_W_per_m_K": null}, "ground_state": {"method": "r²SCAN+U+rVV10", "program": "dft", "energy_above_hull_meV_per_atom": 33, "magnetic_order": "ferromagnetic", "kind_of_order_is_decided_in_this_method": false}, "notes_on_the_results": {"notes": ["The conductivity isn't settled, since in displacements as large as thermal motion's at 300 K the cubic forces are 32.0% of the harmonic ones, and we trust force constants of the lattice at rest only up to 30%. Its phonons' widths are on average 5.6% of their frequencies. The fitted force constants give no imaginary phonon.", "The solution itself came to 0.41 W/(m K), as a mean over directions. That and the figures below may be far off, and count as no values. In our tests, crystals that were too anharmonic mostly came out at 0.4 to 0.9 times their measured conductivities, but CuI at 4 times. The force constants were fitted to the forces in 206 randomly displaced supercells, with Born charges found by perturbation theory with PBEsol+U, on the crystal as relaxed in that, with a U of 3.9 eV on Mn.", "By direction, the solution came to 0.40 W/(m K) in the plane of a and b, and 0.43 along c.", "The heat capacity is 1.12 MJ/(m³ K). In displacements as large as classical thermal motion's, the cubic forces are 32% of the harmonic ones. The strongest bonds set that figure, which says little of a loosely held atom. Over all the modes, most of which carry little heat, the phonons' widths are on average 5.6% of their frequencies, and would be 2.2% without four-phonon scattering. Four-phonon collisions make 34% of the scattering of those that carry the heat.", "Half of the heat is carried by phonons below 16 cm⁻¹, and nine tenths below 41, in a spectrum that reaches 317 and whose widest gap runs from 198 to 284. Half is carried by free paths of over 13 nm, in modes that hold 0.96% of the heat capacity. Half is carried by phonons that are faster than 1.1 km/s, and half by those that live longer than 11 ps. These medians follow whichever modes still carry the heat, so more scattering can raise them.", "By frequency, in steps of 5 cm⁻¹ from zero, the shares of the heat are 2, 22, 21, 20, 14, 5, 3, 3, 4 and 3%, with 5% above 50. By branch, counted from the lowest at each wavevector, the first 6 carry 31, 32, 19, 2, 3 and 4%, and the other 15 together 9%.", "These are the 8 modes with the largest shares of the heat on this mesh of 1,694 wavevectors, each with its number of equivalent wavevectors, its frequency, speed and lifetime, and their joint share: branch 2 at q = (1/11, 0, 1/7), ×8, 9 cm⁻¹, 1.4 km/s, 42 ps, 3.2%; branch 3 at q = (1/11, 0, 0), ×4, 10 cm⁻¹, 2.0 km/s, 32 ps, 3.0%; branch 3 at q = (1/11, 0, 1/7), ×8, 14 cm⁻¹, 2.2 km/s, 16 ps, 2.7%; branch 1 at q = (1/11, 0, 1/7), ×8, 5 cm⁻¹, 0.88 km/s, 74 ps, 2.2%; branch 2 at q = (1/11, 0, 0), ×4, 6 cm⁻¹, 1.2 km/s, 57 ps, 2.1%; branch 3 at q = (0, 0, 1/7), ×2, 8 cm⁻¹, 2.1 km/s, 52 ps, 1.9%; branch 3 at q = (1/11, 1/11, 1/7), ×8, 19 cm⁻¹, 2.2 km/s, 11 ps, 1.8%; branch 1 at q = (1/11, 0, 0), ×4, 5 cm⁻¹, 1.1 km/s, 67 ps, 1.8%. The modes nearest Γ also stand for the longer waves that the mesh misses, so their shares, and those of the lowest frequencies, depend on the mesh. The four-phonon rates are sampled at random, so the lifetime and share of a mode that is scattered mostly that way can be far off.", "It would be 58% higher without four-phonon scattering, the same with one isotope of each element, and 1% lower by relaxation times, which treat every collision as resisting the flow. Tunnelling between modes gives 16% of it, or 0.07 W/(m K), which is left out of the shares of the heat above. Our own correction for the longest sound waves, which phono3py's mesh samples poorly, gives 9% of the conductivity. In grains of 100 nm, whose walls scatter every phonon, it is 0.34 W/(m K), or 83% as much. That includes 0.07 W/(m K) of tunnelling, which was calculated again with the walls' scattering added to the modes' widths. Of the heat in those grains, tunnelling aside, half is carried below 19 cm⁻¹ and nine tenths below 44, and the lowest three branches carry 80%. With tunnelling, the conductivity within such a grain is 0.34 W/(m K) along a, 0.34 along b and 0.36 along c. Tunnelling isn't calculated again for the mean values without four-phonon scattering and with one isotope of each element, but is held at 0.07 W/(m K).", "By the fitted force constants, the lowest optical mode at Γ is 33 cm⁻¹, with 62% of its kinetic energy on I and 34% on Ag; and the lowest mode of the waves that double the cell, at q = (1/2, 1/2, 0), is 21 cm⁻¹, with 63% of its kinetic energy on I and 30% on Ag. Under 40 cm⁻¹ the fit can be off by tens of cm⁻¹, and can hide a weak instability. A mode can be low because its atoms are heavy, so these shares needn't show which atom is held most loosely.", "At 300 K its phonons are strongly damped. Heat then also shifts their frequencies, which is left out, and can change the value by a third or more.", "A separate calculation of its harmonic spectrum, by frozen waves, found no imaginary mode at its own wavevectors.", "The remaining notes are on the crystal's structure and ground state.", "The magnetic order is undecided, since the lowest states are too close to rank with confidence.", "The gap depends on the order: in r²SCAN+U+rVV10 and on the same k-points, another state, with opposed spins and no net moment, has a gap that is 0.27 eV wider."]}, "run_times": {"this_property": ["Drawing of randomly displaced supercells: 1 s on 4 vCPUs (Intel Xeon).", "r²SCAN+U+rVV10 single point, 116 runs (spin-polarised): from 6 s (35 atoms, 2 k-points) to 48 s (35 atoms, 9 k-points) on 16 vCPUs, summing to 30 min.", "r²SCAN+U+rVV10 single point, 94 runs (spin-polarised): from 16 s (21 atoms, 2 k-points) to 66 s (28 atoms, 2 k-points) on 4 vCPUs (Intel Xeon), summing to 55 min.", "PBEsol+U single point (7 atoms, 36 k-points, spin-polarised): 9 s on 4 vCPUs (Intel Xeon).", "PBEsol+U relaxation (7 atoms, 36 k-points, spin-polarised, 5 steps): 25 s on 4 vCPUs (Intel Xeon).", "PBEsol+U relaxation (7 atoms, 144 k-points, spin-polarised, 4 steps): 8 s on 16 vCPUs (AMD EPYC).", "PBEsol+U single point with band energies, 2 runs (7 atoms, 144 k-points, spin-polarised): 23 s (bands at 3 k-points) and 40 s (bands at 49 k-points) on 4 vCPUs (Intel Xeon).", "PBEsol+U DFPT permittivity and Born charges with their ground state (7 atoms, 75 k-points, further k-points of its own for the field's response, spin-polarised): 24 s on 16 vCPUs (AMD EPYC).", "phono3py and FourPhonon, phonon Boltzmann transport with three-phonon scattering and randomly sampled four-phonon processes, after a fit of force constants to given forces (7 atoms, 1,694 three-phonon q-points): 3.6 min on 16 vCPUs (Intel Xeon).", "Together these used 13 vCPU-hours."]}}